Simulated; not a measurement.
{"film": "amorphous In–Zn oxide (In:Zn = 1:1)", "defect": "one F in place of an O", "series": "F atoms in place of O in amorphous In–Zn oxide (In:Zn = 1:1), from site to site", "method": "Plane-wave PAW DFT in our DFT code, at the one k-point (¼, ¼, ¼) and at the film's own fixed lattice. r²SCAN found the structures, with the middle of a smooth cutoff at 330 eV in the searches and then at 540 eV. HSE06, DD-PBE0 and HISS are single points at those structures, at 510 eV. DD-PBE0 has 1/ε∞ = 0.248 of exact exchange, by the film's calculated ε∞, and HISS is a double range-separated hybrid. An even number of electrons was relaxed without spin, and then tested for a lower magnetic state in r²SCAN, but not in the hybrids. \"HSE06, relaxed\" is no single point, but has each structure converged again in HSE06. At each charge DFT relaxed starting structures about the site. Where a first round of those gave a form of the wanted sort, with an even number of electrons, a learned potential proposed more. The lowest form of that sort was taken, which needn't be the lowest in the cell. Where hops were searched, it then settled, step by step, into any lower minimum that it reaches with its charge kept, either over less than 0.2 eV or, if that minimum is no hop away, by a way no higher than its lowest hop. The film wasn't annealed about it. At +1 it's the ion F⁻ at the chosen O's site, or within 2.5 Å of it. At −1, r²SCAN searched for a form that traps two further electrons on metals, of which one lies within 4.2 Å of that site or of the ion. Where there is none, or the level (+1/−1) lies over the conduction edge, it's a shallow donor as far as this search shows, and any such trap is at most metastable. Its starts had the ion at or beside its site, so that form and level are for an ion that has had no time to diffuse away. Parting into a neutral vacancy and a distant ion is often lower, and is estimated apart, where both were calculated. That adds the vacancy's formation energy to that of the added ion that is its cell's lowest in r²SCAN, with no interaction or barrier. Charge 0 wasn't searched, since all three traps of one electron that we tested gave it to the band in a larger cell. A formation energy has the Fermi level at the same method's conduction edge, counts F from ½F₂ and O from ½O₂ at rest, and has Kumagai and Oba's correction for a charge's images. A level (q/q′) is the Fermi level at which those charges' lowest forms tie. Unless they say otherwise, levels are counted from the same method's conduction edge in the perfect cell, with its atoms at rest, so a positive one is in the band. The valence edge is that cell's highest filled level, and a level under it means that the holes would rather be in the band. Two charges' forms may lie at different places, and what is calculated from both then includes the energy of that move. The edges are from a 2×2×2 mesh through Γ. Electrons that spread over more than a quarter of the atoms are the band's, and give no value. Atoms' charges and spins, lengths and harmonic wavenumbers are r²SCAN's, the last with all but the defect's own atoms held. A free energy adds the ideal gases, those atoms' modes and an O₂'s spin states, less the chosen O's three modes for each O of the film that those atoms include or replace, and no other change in the film's vibrations or edges. To see whether the glass itself had relaxed, each of r²SCAN's forms was undone and relaxed, which can miss a gain. A form one hop away wasn't, and may include one. It's the end of a hop that was recorded, and others may end lower. In, Ga and Zn count as bonded to O, F or N within 2.65, 2.35 and 2.5 Å, and to Cl within 0.35 more. Two anions are bonded within 2.1 Å, or 2.3 with Cl. A metal's count of O leaves out an added O₂. Its bond to O is broken or made if it passes that length by 0.15 Å on both sides. Coordinates are in Å from the middle of the defect's anions, or from the O that has most of a lone hole, as are a form's distances to the chosen site and to other forms. The film's change leaves out any atom that is added or taken out, with its bonds.", "film's_making": "The film is modelled by 7 cubic, periodic and stoichiometric cells of 162 atoms, with no surface and no hydrogen of their own. A learned potential cooled each from a melt, at 10 K/ps from 1,900 to 700 K, at no pressure. 5 more of this film's cells were dropped for beginning to crystallise. r²SCAN relaxed the cells to zero pressure, though a cube keeps a shear stress of about 1 GPa, and aged them: it put a vacancy (neutral, and +2) or a proton at each O, or a hydride beside each metal atom, relaxed, undid that and relaxed again, and kept any form that was over 0.04 eV lower with no O–O or metal–metal bond. A wider search can still find lower ones. A sputtered or ALD film isn't made so, and its structure may differ.", "known_errors": "At 30 sites of ten such defects in three compositions, r²SCAN's search was repeated with up to twice the starts and other random shakes. Of their 55 forms, 51 kept their energy within 0.05 eV. The other four differed by 0.3 to 0.5 eV (20 to 35% of r²SCAN's mean gap), two each way, so a search can miss a lower form. The two that fell were among the five traps beside F or Cl, so the level (+1/−1) may well be too high, there by 0.15 eV. In cells four times as large, relaxed again in r²SCAN at the lower cutoff and with no new search, 55 formation energies moved by 0.13 eV, and 39 levels by 0.12 (root mean squares; both about 9% of that gap). Those of charged added O, of two holes and of two trapped electrons moved by up to 0.5. At the same structures, 16 r²SCAN levels differed in VASP by 0.04 eV, and 47 formation energies by 0.08 (root mean squares; 3 and 6% of that gap). From each method's conduction edge, 27 two-electron levels of added O, and of N, F or Cl in an O's place, lay on average 0.60 eV higher in r²SCAN than in the RPA with G₀W₀'s edge, and 0.42 higher in HSE06 (20 and 14% of G₀W₀'s gap). DD-PBE0's and HISS's differed from the RPA's by 2 and 4% of it (root mean squares).", "lab_check": "No energy or level of this defect in an amorphous film was compared with a measurement, so those and their trends with composition are unchecked. In crystals, the enthalpies of making ZnF₂ and GaF₃ from their metals' oxides and F₂, with O₂ given off, were compared with measured ones, at 298 K and with r²SCAN's harmonic modes. HSE06's were 2.5% off (0.05 eV for each F; a root mean square), within our bar of 0.2 eV, r²SCAN's and DD-PBE0's 3%, and HISS's 6%. In crystalline In₂O₃ and ZnO, r²SCAN's search found no form that traps further electrons. That agrees with measured films of In₂O₃ and (Mg,Zn)O, in which F is a shallow donor, though most of their F gives no carrier. HSE06's gap of amorphous InGaZnO₄ is 21% under measured ones, and DD-PBE0's and HISS's are 8 to 9% over.", "cell": {"atoms": "In36 Zn36 O90", "side_Å": 12.77, "film's_density_g/cm³": 6.32}, "site": "cell 2, site 135 (In4), an O that was chosen at random, apart from its cell's others", "that_O_in_the_perfect_film": {"its_metals_(and_how_many_O_each_has)": "In at 2.10 Å (5 O), In at 2.14 Å (6 O), In at 2.17 Å (5 O), In at 2.18 Å (5 O)", "Bader_charge_e": -1.28, "electron's_potential_energy_over_the_mean_at_O_eV": -0.31, "atoms_within_3.5_Å_of_it_xyz": "O 0.00 0.00 0.00; In 2.00 0.57 0.30; In -0.36 -1.50 1.48; In -1.03 1.89 -0.26; In -0.40 -0.93 -1.93; O 1.98 -1.62 0.81; O -1.27 -2.31 -0.50; O -1.35 0.94 -2.19; O 0.97 2.60 -0.26; O -1.79 1.53 1.61; O 1.40 -1.90 -2.31; O 2.48 0.91 2.22; O 0.34 -0.78 3.37; O 3.06 0.86 -1.45"}, "cell's_gap_eV": {"r²SCAN": 0.89, "HSE06": 2.0, "DD-PBE0": 2.66, "HISS": 2.88, "HSE06, relaxed": 2.04}, "calculated_static_permittivity_in_the_correction": 14.6, "charges": [{"charge": "+1", "starting_structures": "22", "it_is": "a fluoride ion", "its_anions": [{"atom": "F", "its_metals_(and_how_many_O_each_has)": "In at 2.17 Å (4 O), In at 2.27 Å (5 O), In at 2.31 Å (5 O), In at 2.34 Å (5 O)", "Bader_charge_e": -0.8}], "from_the_chosen_site_Å": 0.12, "film's_change": {"furthest_move": "Zn by 0.58 Å", "move_over_0.5_Å": "1 Zn and 1 O", "bonds_broken": "2 Zn–O", "bonds_made": "1 In–O and 1 Zn–O"}, "atoms_within_3.5_Å_xyz": "F 0.00 0.00 0.00; In 2.08 0.54 0.25; In -0.43 -1.65 1.50; In -0.47 -0.92 -2.07; In -1.09 2.05 -0.24; O 1.84 -1.64 0.77; O -1.27 -2.23 -0.48; O 0.99 2.43 -0.38; O -1.43 0.92 -2.10; O -1.78 1.33 1.54; O 1.34 -1.87 -2.33; O 2.39 0.84 2.20; O 0.23 -0.88 3.34; Zn 1.91 -2.82 -0.76", "its_own_atoms'_wavenumbers_cm⁻¹": [372, 355, 237], "formation_energy_eV": {"r²SCAN": -1.31, "HSE06": -1.08, "DD-PBE0": -0.78, "HISS": -0.73, "HSE06, relaxed": -1.03}, "of_which_the_images'_correction_in_r²SCAN_eV": 0.09, "to_add_for_a_free_energy_eV": {"against": "1 bar of F₂ and 0.2 bar of O₂", "100 °C": -0.06}}, {"charge": "−1", "starting_structures": "44, of which 32 shared their charge with a band, or had no bond to hold it", "it_is": "a fluoride ion, with two electrons trapped near it", "its_anions": [{"atom": "F", "its_metals_(and_how_many_O_each_has)": "In at 2.23 Å (5 O), In at 2.29 Å (4 O), In at 2.30 Å (5 O), In at 2.49 Å (3 O)", "Bader_charge_e": -0.81}], "trapped_electrons": {"of_the_highest_filled_level": "In with 3 O has 17% (and gains 0.66 e), Zn with 3 O has 14% (and gains 0.35 e)", "closest_of_those_metals": "In–Zn at 2.77 Å, against 3.37 in the perfect film"}, "from_the_chosen_site_Å": 0.18, "film's_change": {"furthest_move": "O by 2.20 Å", "move_over_0.5_Å": "3 O, 1 Zn and 1 In", "bonds_broken": "1 In–O and 4 Zn–O", "bonds_made": "2 In–O and 2 Zn–O"}, "atoms_within_3.5_Å_xyz": "F 0.00 0.00 0.00; In -0.42 -1.61 1.49; In -0.56 -0.96 -2.00; In -1.07 2.01 -0.29; In 2.39 0.69 -0.12; O -1.35 -2.24 -0.47; O 1.68 -1.90 0.91; O -1.85 1.33 1.48; O -1.42 0.91 -2.17; O 0.97 2.53 -0.53; O 2.27 0.79 1.96; O 1.23 -1.94 -2.37; Zn 1.81 -2.80 -0.75", "its_own_atoms'_wavenumbers_cm⁻¹": [348, 279, 234], "trapped_electrons'_Kohn–Sham_level_from_the_conduction_edge_eV": {"r²SCAN": 0.06, "HSE06": -0.49, "DD-PBE0": -1.12, "HISS": -0.94, "HSE06, relaxed": -0.63}, "formation_energy_eV": {"r²SCAN": 1.48, "HSE06": 1.4, "DD-PBE0": 1.11, "HISS": 1.22, "HSE06, relaxed": 1.35}, "of_which_the_images'_correction_in_r²SCAN_eV": 0.1, "to_add_for_a_free_energy_eV": {"against": "1 bar of F₂ and 0.2 bar of O₂", "100 °C": -0.07}}], "between_the_charges'_forms_in_r²SCAN_Å": {"+1 and −1": 0.1}, "levels_from_the_conduction_edge_eV": {"(+1/−1)": {"r²SCAN": 1.39, "HSE06": 1.24, "DD-PBE0": 0.95, "HISS": 0.97, "HSE06, relaxed": 1.19}}, "stablest_of_these_charges_at_the_conduction_edge,_before_any_hop": {"r²SCAN": "+1", "HSE06": "+1", "DD-PBE0": "+1", "HISS": "+1", "HSE06, relaxed": "+1"}, "those_methods_agree_on_it": true, "formation_energy_of_this_site's_bare_vacancy,_before_any_settling_elsewhere,_by_charge_eV": {"+2": {"r²SCAN": 2.48, "HSE06": 2.63, "DD-PBE0": 3.24, "HISS": 3.68, "HSE06, relaxed": 2.72}, "0": {"r²SCAN": 3.44, "HSE06": 3.28, "DD-PBE0": 3.33, "HISS": 3.95, "HSE06, relaxed": 3.25}}, "energy_of_filling_it_from_½F₂,_with_electrons_at_the_conduction_edge_eV": {"from charge 0 to +1": {"r²SCAN": -4.75, "HSE06": -4.35, "DD-PBE0": -4.11, "HISS": -4.68, "HSE06, relaxed": -4.28}, "from charge +2 to +1": {"r²SCAN": -3.79, "HSE06": -3.71, "DD-PBE0": -4.02, "HISS": -4.4, "HSE06, relaxed": -3.75}}, "if_it_parts_into_that_vacancy_and_a_distant_ion": {"added_ions_compared_in_this_cell": 2, "formation_energy_of_the_lowest_at_−1_eV": {"r²SCAN": -3.16, "HSE06": -3.16, "DD-PBE0": -3.47, "HISS": -3.95, "HSE06, relaxed": -3.19}, "its_sum_with_the_neutral_vacancy's_eV": {"r²SCAN": 0.28, "HSE06": 0.12, "DD-PBE0": -0.14, "HISS": 0.0, "HSE06, relaxed": 0.06}, "that_sum_over_the_searched_form_at_−1_eV": {"r²SCAN": -1.2, "HSE06": -1.28, "DD-PBE0": -1.25, "HISS": -1.22, "HSE06, relaxed": -1.29}, "level_(+1/−1)_with_that_sum,_from_the_conduction_edge_eV": {"r²SCAN": 0.8, "HSE06": 0.6, "DD-PBE0": 0.32, "HISS": 0.36, "HSE06, relaxed": 0.55}, "note": "The bare vacancy is shallow in r²SCAN, so the band may take its electrons."}, "notes": ["At charge −1, in r²SCAN, the highest filled level lies over the conduction edge or within 0.3 eV of it, so in a larger cell the band may take its electrons.", "In r²SCAN, HSE06, DD-PBE0, HISS and relaxed HSE06 it's a shallow donor here, unless the ion can leave its site behind, and this form at −1 is at most metastable."], "note_on_the_runs": "A run of rough relaxations has up to four, with the time of all and the steps of the longest.", "run_times": ["rough r²SCAN relaxations of a search, in our DFT code, 28 runs (162 atoms): 102 to 2,711 s each on 4 vCPUs (AMD EPYC, Intel Xeon).", "relaxations with a learned potential, and not DFT (162 atoms): 6 s on one shared H100.", "r²SCAN relaxation and single point, in our DFT code, 5 runs (162 atoms): 249 to 320 s each on 8 vCPUs (AMD EPYC, AMD EPYC 9755).", "single points in HSE06, DD-PBE0, HISS, with the search for lower states, in our DFT code, 2 runs (162 atoms): 38 to 52 s each on one H100.", "HSE06 relaxation and single point, in our DFT code, 2 runs (162 atoms): 25 to 38 s each on one H100.", "r²SCAN force constants by finite differences, in our DFT code, 3 runs (162 atoms): 191 to 295 s each on 8 vCPUs (AMD EPYC, AMD EPYC 9755).", "the molecule F₂ in each method, with its modes, in our DFT code (2 atoms): 193 s on 8 vCPUs (Intel Xeon).", "the molecule O₂ in each method, in our DFT code (2 atoms): 44 s on one H200.", "rough r²SCAN relaxations of a search, in our DFT code (162 atoms): 50 s on 8 vCPUs (AMD EPYC).", "single points in HSE06, DD-PBE0, HISS, with the search for lower states, in our DFT code (162 atoms): 70 s on one H200.", "HSE06 relaxation and single point, in our DFT code (162 atoms): 29 s on one H200.", "single points in r²SCAN, HSE06, DD-PBE0, HISS, with the search for lower states, in our DFT code (162 atoms): 122 s on one H200.", "single points in HSE06, with the search for lower states, in our DFT code (162 atoms): 38 s on one H200."]}